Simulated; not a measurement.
{"formula": "Ba4TiSb4", "space_group": "P4_2/nmc", "property": "infrared spectrum", "method": {"name": "r²SCAN+rVV10, from the harmonic vibrations at Γ and the Born charges, with the response to a field in r²SCAN", "program": "dft", "known_error": "In our tests of r²SCAN on 200 measured infrared and Raman lines of 41 crystals, half of the frequencies were within 1.6% and nine in ten within 7%, soft ones worst, but no intensity was compared with a measurement."}, "notes": ["By symmetry, the optical modes are 4A1g + 5B1g + 2B2g + 7Eg, seen in Raman spectra alone; 4A2u + 6Eu, seen in infrared spectra alone; and 2A1u + 2A2g + 2B1u + 4B2u, seen in neither.", "Only a few kinds of bond are examined in naming a mode's motion, so it may also stretch others.", "The lines are at their harmonic, transverse frequencies. Stability away from Γ wasn't calculated. Intensities are areas, averaged over directions and for a mole of the formula as it's written. A relative one has the largest as 100, and is null where symmetry forbids the line. Brackets give the direction of the field that is absorbed. Only the main shares of the kinetic energy are given.", "The values leave out spin–orbit coupling.", "The remaining notes are on the crystal's structure and ground state.", "Without spin–orbit coupling, a narrow gap in r²SCAN+rVV10 of a compound of Sb, Te, Hg or Tl can be too wide as well as too narrow.", "With spin–orbit coupling a gap in r²SCAN+rVV10 is usually too narrow, so it needn't be nearer the real one than the gap without."], "caution": "Some of these results are doubtful; see the notes after them.", "structure": {"origin_choice": 2, "cell": {"a": 9.975, "c": 7.267}, "sites": [["Ba", "8g", 0.25, 0.0228, 0.5653], ["Ti", "2a", 0.75, 0.25, 0.75], ["Sb", "8g", 0.25, 0.5249, 0.0484]], "relaxed_in": "r²SCAN+rVV10", "starting_structure": "a calculated one from the Alexandria database"}, "values": {"infrared_active_lines": 10, "strongest_line_cm-1": 95, "its_intensity_km_per_mol": 506, "total_intensity_km_per_mol": 1992, "highest_polar_longitudinal_frequency_cm-1": 269, "lines": [{"frequency_cm-1": 28, "symmetry": "A2g", "relative_intensity": null, "raman_active": false, "kinetic_energy": "Ba 54%, Sb 46%"}, {"frequency_cm-1": 40, "symmetry": "Eu (⊥ c)", "relative_intensity": 0, "raman_active": false, "kinetic_energy": "Sb 56%, Ba 44%", "motion": "turns TiSb₄ groups"}, {"frequency_cm-1": 45, "symmetry": "B1g", "relative_intensity": null, "raman_active": true, "kinetic_energy": "Sb 61%, Ba 34%", "motion": "shifts TiSb₄ groups"}, {"frequency_cm-1": 48, "symmetry": "Eg", "relative_intensity": null, "raman_active": true, "kinetic_energy": "Ba 59%, Sb 41%"}, {"frequency_cm-1": 56, "symmetry": "A1g", "relative_intensity": null, "raman_active": true, "kinetic_energy": "Ba 71%, Sb 29%"}, {"frequency_cm-1": 60, "symmetry": "Eu (⊥ c)", "relative_intensity": 14, "raman_active": false, "kinetic_energy": "Ba 77%, Sb 22%"}, {"frequency_cm-1": 60, "symmetry": "B1u", "relative_intensity": null, "raman_active": false, "kinetic_energy": "Ba 82%, Sb 18%"}, {"frequency_cm-1": 61, "symmetry": "B2g", "relative_intensity": null, "raman_active": true, "kinetic_energy": "Ba 60%, Sb 40%"}, {"frequency_cm-1": 61, "symmetry": "A1u", "relative_intensity": null, "raman_active": false, "kinetic_energy": "Ba 95%"}, {"frequency_cm-1": 65, "symmetry": "B1g", "relative_intensity": null, "raman_active": true, "kinetic_energy": "Ba 80%, Sb 20%"}, {"frequency_cm-1": 67, "symmetry": "Eg", "relative_intensity": null, "raman_active": true, "kinetic_energy": "Ba 63%, Sb 29%"}, {"frequency_cm-1": 71, "symmetry": "B1u", "relative_intensity": null, "raman_active": false, "kinetic_energy": "Sb 82%, Ba 18%", "motion": "turns TiSb₄ groups"}, {"frequency_cm-1": 76, "symmetry": "B2u", "relative_intensity": null, "raman_active": false, "kinetic_energy": "Ba 70%, Sb 30%"}, {"frequency_cm-1": 76, "symmetry": "Eg", "relative_intensity": null, "raman_active": true, "kinetic_energy": "Ba 62%, Sb 38%"}, {"frequency_cm-1": 81, "symmetry": "A2u (∥ c)", "relative_intensity": 22, "raman_active": false, "kinetic_energy": "Ba 74%, Sb 22%"}, {"frequency_cm-1": 82, "symmetry": "Eg", "relative_intensity": null, "raman_active": true, "kinetic_energy": "Sb 57%, Ba 41%", "motion": "turns TiSb₄ groups"}, {"frequency_cm-1": 83, "symmetry": "A1g", "relative_intensity": null, "raman_active": true, "kinetic_energy": "Ba 65%, Sb 35%"}, {"frequency_cm-1": 88, "symmetry": "A1u", "relative_intensity": null, "raman_active": false, "kinetic_energy": "Sb 95%", "motion": "bends TiSb₄ groups"}, {"frequency_cm-1": 90, "symmetry": "Eu (⊥ c)", "relative_intensity": 2, "raman_active": false, "kinetic_energy": "Sb 51%, Ba 48%"}, {"frequency_cm-1": 90, "symmetry": "A2g", "relative_intensity": null, "raman_active": false, "kinetic_energy": "Sb 54%, Ba 46%"}, {"frequency_cm-1": 92, "symmetry": "Eg", "relative_intensity": null, "raman_active": true, "kinetic_energy": "Ba 50%, Sb 46%"}, {"frequency_cm-1": 93, "symmetry": "B2u", "relative_intensity": null, "raman_active": false, "kinetic_energy": "Sb 64%, Ba 36%", "motion": "bends TiSb₄ groups"}, {"frequency_cm-1": 95, "symmetry": "Eu (⊥ c)", "relative_intensity": 100, "raman_active": false, "kinetic_energy": "Sb 61%, Ba 30%"}, {"frequency_cm-1": 97, "symmetry": "A2u (∥ c)", "relative_intensity": 60, "raman_active": false, "kinetic_energy": "Ba 62%, Sb 37%"}, {"frequency_cm-1": 99, "symmetry": "B1g", "relative_intensity": null, "raman_active": true, "kinetic_energy": "Sb 62%, Ba 30%"}, {"frequency_cm-1": 99, "symmetry": "Eg", "relative_intensity": null, "raman_active": true, "kinetic_energy": "Sb 73%, Ba 23%", "motion": "bends TiSb₄ groups"}, {"frequency_cm-1": 100, "symmetry": "B2u", "relative_intensity": null, "raman_active": false, "kinetic_energy": "Ba 90%"}, {"frequency_cm-1": 101, "symmetry": "B2g", "relative_intensity": null, "raman_active": true, "kinetic_energy": "Sb 60%, Ba 40%", "motion": "bends TiSb₄ groups"}, {"frequency_cm-1": 102, "symmetry": "A1g", "relative_intensity": null, "raman_active": true, "kinetic_energy": "Ba 61%, Sb 39%"}, {"frequency_cm-1": 102, "symmetry": "Eu (⊥ c)", "relative_intensity": 54, "raman_active": false, "kinetic_energy": "Sb 50%, Ba 49%"}, {"frequency_cm-1": 103, "symmetry": "B1g", "relative_intensity": null, "raman_active": true, "kinetic_energy": "Ba 55%, Sb 43%"}, {"frequency_cm-1": 108, "symmetry": "A2u (∥ c)", "relative_intensity": 9, "raman_active": false, "kinetic_energy": "Sb 81%", "motion": "bends TiSb₄ groups"}, {"frequency_cm-1": 154, "symmetry": "A1g", "relative_intensity": null, "raman_active": true, "kinetic_energy": "Sb 96%", "motion": "stretches Ti–Sb symmetrically"}, {"frequency_cm-1": 156, "symmetry": "B2u", "relative_intensity": null, "raman_active": false, "kinetic_energy": "Sb 96%", "motion": "stretches Ti–Sb symmetrically"}, {"frequency_cm-1": 261, "symmetry": "A2u (∥ c)", "relative_intensity": 33, "raman_active": false, "kinetic_energy": "Ti 83%, Sb 15%", "motion": "stretches Ti–Sb antisymmetrically"}, {"frequency_cm-1": 261, "symmetry": "B1g", "relative_intensity": null, "raman_active": true, "kinetic_energy": "Ti 85%", "motion": "stretches Ti–Sb antisymmetrically"}, {"frequency_cm-1": 261, "symmetry": "Eu (⊥ c)", "relative_intensity": 100, "raman_active": false, "kinetic_energy": "Ti 84%", "motion": "stretches Ti–Sb antisymmetrically"}, {"frequency_cm-1": 262, "symmetry": "Eg", "relative_intensity": null, "raman_active": true, "kinetic_energy": "Ti 84%, Sb 15%", "motion": "stretches Ti–Sb antisymmetrically"}]}, "ground_state": {"method": "r²SCAN+rVV10", "program": "dft", "energy_above_hull_meV_per_atom": 17, "magnetic_order": "none"}, "notes_on_the_results": {"notes": ["The second strongest line, at 261 cm⁻¹, is 100% as strong as the strongest, so a small error could make them change places.", "The Born charges, as means over directions and each element's atoms, are 2.61 for Ba, 2.23 for Ti and −3.17 for Sb. A line's dipole needn't follow from the mean Born charges, since their principal values run from −4.75 to −2.18 for Sb.", "The remaining notes are on the crystal's structure and ground state.", "Another structure of this formula, one built by analogy with a form of Ba₄TiAs₄, in space group P-43n, lies 17 meV per atom below the crystal."]}, "run_times": {"this_property": ["r²SCAN+rVV10 finite-difference Γ-point phonons with their ground state (18 atoms, 54 k-points): 3.6 min on 16 vCPUs (Intel Xeon).", "r²SCAN DFPT permittivity and Born charges with their ground state (18 atoms, 54 k-points, further k-points of its own for the field's response): 1.9 min on 16 vCPUs (Intel Xeon).", "Together these used 88 vCPU-minutes."]}}